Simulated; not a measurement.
{"material": "amorphous Si₆₁La₃₀B₉ oxide", "family": "silicate glasses and oxynitrides", "design": {"base": "Si", "second": "La", "second_percent": 30, "third": "B", "third_percent": 9, "fourth": null, "fourth_percent": 0, "nitrogen": 0}, "nominal_atomic_percent": {"B": 3.21, "La": 10.7, "O": 64.35, "Si": 21.75}, "method": "The learned potential PET-MAD-S 1.6 cooled 6 melts of about 101 atoms (starting temperature 3700 to 4500 K) at 100 to 120 K/ps, with its pressure corrected to DFT's, to 45% of their starting temperature, and then to 300 K in a few ps. r²SCAN+rVV10 then relaxed each glass's atoms and volume at 0 K. Springs kept the hot anions from pairing. So fast a quench leaves more disorder than a real glass has, and the composition may really crystallise or unmix. VASP then calculated the cells in r²SCAN+rVV10 at one k-point, without spin. A cell counts as relaxed if no force is over 0.15 eV/Å. A learned potential proposes how the ions follow a strain or a field, and directions in which it slides are pinned. That can leave one cell's modulus a fifth too high. The moduli are Voigt's averages, an upper bound. Neighbours are counted within 1.32 times the cation's usual distance to its three nearest anions, and their means are over the cations. The mean bond length averages each kind of bond's median. The formation energy is from the elements' crystals and molecules, whose runs had their own cutoff and k-meshes, with no correction. ε∞ and the Born charges are plain r²SCAN's. The spectrum is VASP's r²SCAN+U, with a U of 3 eV on La's 4f shell, in Dudarev's form. It is of independent electrons on a 2×2×2 mesh, with the empty bands raised by HSE06's shift from r²SCAN+U's levels. Tauc's line is fitted where α is 30,000 to 200,000 per cm, and no gap is given where it ends well below the cells' lowest transitions. The index is at 633 nm, from ε∞ in a finite field, with that spectrum's dispersion.", "check_against_measurements": {"summary": "Against measurements on dense films and bulk glasses of oxides and oxynitrides, this method's mean error, and its root-mean-square error in a change, were: density 1% low and 5% (45 cases); Young's modulus 18% low and 21% (29 cases); index 1% high and 3% (34 cases); dielectric constant κ 3% low and 37% (76 cases); Tauc gap 13% low and 23% (31 cases, and 1 with no value). Over amorphous materials of all sorts, they were 1% high and 2% for 50 bond lengths, and 1% high and 13% for 53 coordination numbers. No formation energy or thermal conductivity was compared. Those cases had no U on La, so the Tauc gap and the index with it haven't been compared with measurements.", "properties": {"density": {"bar": "met", "least_change_taken_as_resolved": "12%"}, "Young's modulus": {"bar": "missed, with an error in a change of 21% (23% among films), against a bar of 11% and 64% for predicting no change", "least_change_taken_as_resolved": "26%"}, "refractive index": {"bar": "missed, with an error in a change of 4.1% among films, against a bar of 3.5% and 19% for predicting no change", "least_change_taken_as_resolved": "7%"}, "dielectric constant κ": {"bar": "missed, with an error in a change of 37% (45% among films), against a bar of 15% and 90% for predicting no change", "least_change_taken_as_resolved": "57%"}, "Tauc gap": {"bar": "missed, with an error in a change of 23%, against a bar of 9% and 39% for predicting no change", "least_change_taken_as_resolved": "26%"}, "mean bond length": {"bar": "missed, with an error in a change of 2.7% among films, against a bar of 2% and 22% for predicting no change", "least_change_taken_as_resolved": "4%"}, "mean coordination number": {"bar": "missed, with an error in a change of 13% (15% among films), against a bar of 10% and 69% for predicting no change", "least_change_taken_as_resolved": "17%"}}}, "known_limit": "In the comparison with measurements, five of nine films with much La or Zr had a calculated κ of 1.6 to 1.8 times the measured one, though two of LaLuO₃ had a third too little. So a rise in κ that comes from adding either may not be real.", "density_g_per_cm3": {"mean": 3.727, "standard_error": 0.054, "cells": 6}, "youngs_modulus_gpa": {"mean": 66.763, "standard_error": 3.864, "cells": 6}, "refractive_index": {"mean": 1.675, "standard_error": 0.009, "cells": 4}, "static_dielectric_constant": {"mean": 9.332, "standard_error": 0.199, "cells": 4}, "tauc_gap_ev": {"mean": 6.422, "standard_error": 0.073, "cells": 4}, "mean_coordination": {"mean": 4.829, "standard_error": 0.045, "cells": 6}, "mean_bond_length_angstrom": {"mean": 1.999, "standard_error": 0.007, "cells": 6}, "formation_energy_ev_per_atom": {"mean": -3.199, "standard_error": 0.006, "cells": 6}, "reuss_lower_bound_on_youngs_modulus_gpa": 52.379, "neighbours": {"B": {"O": {"number": 3.158, "median_distance_angstrom": 1.381}}, "La": {"O": {"number": 6.969, "median_distance_angstrom": 2.519}}, "O": {"B": {"number": 0.154, "median_distance_angstrom": 1.381}, "La": {"number": 1.162, "median_distance_angstrom": 2.519}, "Si": {"number": 1.359, "median_distance_angstrom": 1.626}}, "Si": {"O": {"number": 4.015, "median_distance_angstrom": 1.626}}}, "spectrum": {"note": "Near and below the gap it includes the defect states that so fast a quench leaves.", "photon_energy_ev": [5.4, 5.9, 6.4, 6.9, 7.4, 7.9, 8.4, 8.9, 9.4], "epsilon_2": [0.0, 0.001, 0.024, 0.151, 0.494, 1.039, 1.804, 2.308, 2.465]}, "notes_on_the_results": {"remarks": ["HSE06's highest filled and lowest empty levels at Γ, which may be a defect's, lie 6.05, 6.05, 5.89, 5.93 eV apart in the cells. It puts the six levels on each side of the gap 1.17 eV further apart, on average, than r²SCAN+U does.", "Tauc's line is fitted to the cells' mean r²SCAN+U spectrum of independent electrons, raised by that much, where α is 30,000 to 200,000 cm⁻¹. α first reaches 10,000 cm⁻¹ at 6.65 eV and 100,000 cm⁻¹ at 7.50 eV.", "The cells' own indices are 1.695, 1.670, 1.684, 1.652, and those cells' mean density is 3.668 g/cm³."]}, "run_times": ["melt and quench on the learned potential PET-MAD-S 1.6 (with VASP's single points, to correct its pressure), 6 runs (101 atoms): 3,577 to 8,761 s each on 4 vCPUs (AMD EPYC, Intel Xeon).", "r²SCAN+rVV10 relaxation in VASP, 6 runs (101 atoms): 383 to 1,418 s each on 16 vCPUs (AMD EPYC, Intel Xeon).", "r²SCAN response to a field in VASP, 4 runs (101 atoms): 1,024 to 3,179 s each on 16 vCPUs (AMD EPYC, Intel Xeon).", "r²SCAN+rVV10 force constants in VASP, 4 runs (101 atoms): 665 to 795 s each on 16 vCPUs (AMD EPYC, Intel Xeon).", "r²SCAN+rVV10 elastic constants in VASP, 6 runs (101 atoms): 1,046 to 1,661 s each on 16 vCPUs (AMD EPYC).", "HSE06 levels in VASP, 4 runs (101 atoms): 204 to 375 s each on 16 vCPUs (AMD EPYC, Intel Xeon).", "r²SCAN response to a field in VASP (again, by damped steps, as the Born charges had missed their sum rule) (101 atoms): 3,005 s on 16 vCPUs (AMD EPYC).", "r²SCAN+U levels in VASP, 4 runs (101 atoms): 149 to 311 s each on 4 vCPUs (AMD EPYC, Intel Xeon).", "r²SCAN+U optical spectrum in VASP, 4 runs (101 atoms): 566 to 1,185 s each on 16 vCPUs (AMD EPYC, Intel Xeon)."]}